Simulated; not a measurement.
{"formula": "CaMgSiO4", "space_group": "Pnma", "property": "the thermal expansion, the Grüneisen parameter, and the volume and bulk modulus when warm", "method": {"name": "quasi-harmonic phonons, starting from the crystal as relaxed in r²SCAN", "program": "The DFT code; the learned potential PET-OMAD; the learned potential PET-MAD; the learned potential PET-OMat", "settings": {"functional": "PBEsol", "axes": false}, "run_in": "PBEsol", "by_quantity": ["bulk modulus: PBEsol, Reuss's bound at 300 K, on the crystal relaxed again in that", "Grüneisen parameter: PBEsol, quasi-harmonic to first order, at 300 K, on the crystal relaxed again in that", "heat capacity: PBEsol, quasi-harmonic to first order, at constant pressure, with the electrons' part, if any, at 300 K, on the crystal relaxed again in that", "linear thermal expansion: PBEsol, quasi-harmonic to first order, at 300 K, on the crystal relaxed again in that; a mean over directions", "mean linear thermal expansion: PBEsol, quasi-harmonic to first order, on the crystal relaxed again in that; a mean over directions"], "in_general": "Phonons at a few wavevectors are calculated with the crystal pulled and pushed, after relaxing it in the chosen functional. Grüneisen's relation gives the expansion, at the volume of 0 K. Further anharmonicity and magnetic disorder are left out. For 50 simple crystals at 300 K, PBEsol and r²SCAN were typically 5–10% off measurement, and one time in ten a quarter off (Adachi, 2009; Corruccini and Gniewek, 1961; others). The DFT code gives the forces and stresses. Our own scripts take the compliance and the phonons by finite differences, and sum over the modes. Learned potentials, on structures that they relaxed, usually guide the choice of wavevectors and swelling.", "caveats": ["Learned potentials only chose its wavevectors and screened its stability.", "This first-order formula was chosen here over the full quasi-harmonic one because it matched measured expansions better, and this crystal may have been among those compared."]}, "caution": "Some of these results are doubtful; see the notes after them.", "values": {"mean_linear_thermal_expansion_at_300_K_by_PBEsol_in_10⁻⁶/K": 9.7, "mean_linear_thermal_expansion_from_300_to_1000_K_by_PBEsol_in_10⁻⁶/K": 11.5, "mean_Grüneisen_parameter_at_300_K_by_PBEsol": 1.24, "thermal_pressure_coefficient_at_300_K_by_PBEsol_in_MPa/K": 2.98, "Reuss_bulk_modulus_at_300_K_by_PBEsol_in_GPa": "100.1 (and 105.8 at 0 K without vibrations)", "heat_capacity_at_constant_pressure_at_300_K_by_PBEsol_in_J/(K·mol_of_atoms)": 17.9, "volume_at_300_K_with_vibrations_by_PBEsol_in_Å³_per_atom": "12.28 (and 12.11 without them)", "mean_linear_thermal_expansion_at_300_K_in_the_full_quasi-harmonic_approximation_by_PBEsol_in_10⁻⁶/K": 10.1, "share_of_the_positive_part_of_the_expansion_at_300_K_that_modes_with_a_negative_Grüneisen_parameter_cancel_by_PBEsol_in_%": 0}, "structure": {"cell": {"a": 11.091, "b": 6.366, "c": 4.815}, "sites": [["Ca", "4c", 0.2236, 0.25, 0.4777], ["Mg", "4a", 0, 0, 0], ["Si", "4c", 0.4194, 0.25, 0.911], ["O", "4c", 0.0518, 0.25, 0.7476], ["O", "4c", 0.4232, 0.25, 0.2469], ["O", "8d", 0.1469, 0.5448, 0.2723]], "relaxed_in": "r²SCAN", "starting_structure": "a measured one from the Crystallography Open Database"}, "notes_on_the_results": {"notes": ["Thermal expansion, quasi-harmonic to first order, in the DFT code with PBEsol, after relaxing the crystal again in that method, to 12.11 Å³ per atom. The phonons are frozen waves at one special wavevector, in a supercell of 56 atoms, with the crystal pulled and pushed by up to 0.8%. The wavevectors were chosen by the learned potentials PET-OMAD and PET-MAD, which give 9.6 and 9.6 × 10⁻⁶/K for the mean coefficient, on structures that the potentials relaxed and DFT didn't. In our tests on smaller cells such a set typically missed a denser one's mean coefficient by 1%, and one time in ten by 4%.", "At 300 K the mean linear coefficient is 9.7 × 10⁻⁶/K. The mean coefficient is 3.6 at 100 K, 7.8 at 200 K, 10.7 at 400 K, 11.2 at 500 K, 11.8 at 700 K, 12.1 at 1000 K and 12.2 at 1300 K, and averages 11.5 from 300 to 1000 K. The modes and the stiffness are kept as at 0 K, so a real crystal's coefficient usually rises further when hot.", "At 300 K the coefficient is the mean Grüneisen parameter, 1.24, times the heat capacity, 2.41 J/(K cm³), over three times the bulk modulus, 102.0 GPa by Reuss's bound, all at the volume that zero-point motion gives at 0 K. The first two multiply to the thermal pressure coefficient, by which the pressure rises at fixed volume: 2.98 MPa/K. The full quasi-harmonic approximation, which lets the crystal soften as it swells and here, as a simplification, takes each frequency as a straight line in the strain, gives 10.1 × 10⁻⁶/K, and in insulators tends to overshoot.", "The lowest third of the modes, at 193 cm⁻¹ on average and with 37% of their kinetic energy on O, have a Grüneisen parameter of 1.38, and add 4.7 × 10⁻⁶/K to the mean coefficient. For the middle third (356 cm⁻¹, 63% on O) those are 1.43 and 4.1, and for the highest (724 cm⁻¹, 71% on O) 0.58 and 0.9. In our test, a finer set of wavevectors typically moved such a parameter by under 0.1, but by up to 0.4, and a frequency by up to 6%. No mode at these wavevectors has a negative Grüneisen parameter.", "Zero-point motion changes the static crystal's volume by +0.94%, and warming to 300 K by a further +0.48%, which makes 12.28 Å³ per atom. That takes the bulk modulus from the static crystal's 105.8 GPa to 100.1. The heat capacity at 300 K is 17.7 J/(K·mol of atoms) at constant volume, and 17.9 at constant pressure.", "The calculated modes' frequencies follow, in cm⁻¹ at the volume of 0 K, with each one's Grüneisen parameter under an even pressure in brackets. At q = (0, 1/2, 0): 2 × 104 (0.41), 2 × 115 (1.28), 2 × 125 (0.67), 2 × 136 (0.91), 2 × 176 (1.89), 2 × 178 (0.67), 2 × 188 (1.48), 2 × 203 (2.02), 2 × 229 (0.95), 2 × 232 (1.90), 2 × 240 (2.03), 2 × 244 (1.65), 2 × 263 (1.68), 2 × 268 (1.96), 2 × 281 (2.32), 2 × 293 (0.89), 2 × 296 (1.65), 2 × 296 (2.11), 2 × 321 (1.80), 2 × 329 (1.43), 2 × 334 (1.26), 2 × 337 (1.49), 2 × 388 (1.03), 2 × 391 (1.16), 2 × 416 (1.11), 2 × 420 (1.22), 2 × 435 (1.27), 2 × 447 (0.97), 2 × 493 (0.51), 2 × 504 (0.61), 2 × 541 (0.59), 2 × 543 (0.62), 2 × 563 (0.64), 2 × 566 (0.65), 2 × 795 (0.49), 2 × 801 (0.52), 2 × 823 (0.53), 2 × 823 (0.55), 2 × 908 (0.50), 2 × 910 (0.57), 2 × 927 (0.65), 2 × 934 (0.60). Here q is in the reciprocal axes of the conventional cell.", "In DFT the crystal is stable at the wavevectors that were calculated, near the volume that zero-point motion gives it, and hasn't been tested elsewhere. It is stable throughout the zone in the learned potentials PET-OMAD, PET-MAD and PET-OMat, on structures that the potentials relaxed and DFT didn't. Left out are defects, melting and other changes of phase, and any anharmonicity beyond the modes' shift with strain."], "on_the_method": {"caveats": ["The wavevectors were chosen by the learned potentials PET-OMAD and PET-MAD, which give 9.6 and 9.6 × 10⁻⁶/K for the mean coefficient, on structures that the potentials relaxed and DFT didn't. In our tests on smaller cells such a set typically missed a denser one's mean coefficient by 1%, and one time in ten by 4%.", "For the middle third (356 cm⁻¹, 63% on O) those are 1.43 and 4.1, and for the highest (724 cm⁻¹, 71% on O) 0.58 and 0.9. In our test, a finer set of wavevectors typically moved such a parameter by under 0.1, but by up to 0.4, and a frequency by up to 6%."]}}, "run_times": {"this_calculation": ["PBEsol single point, 56 runs: from 19 s (28 atoms, 24 k-points) to 59 s (56 atoms, 12 k-points) on 4 vCPUs (Intel Xeon), summing to 34 min.", "PBEsol relaxation (28 atoms, 24 k-points, 5 steps): 26 s on 4 vCPUs (Intel Xeon).", "The learned potential PET-OMAD, relaxation, and quasi-harmonic phonons in supercells (28-atom unit cell): 2.5 min on 4 vCPUs (Intel Xeon).", "The learned potential PET-MAD, relaxation, and quasi-harmonic phonons in supercells (28-atom unit cell): 5.0 min on 4 vCPUs (AMD EPYC).", "The learned potential PET-OMat, relaxation, and quasi-harmonic phonons in supercells (28-atom unit cell): 2.6 min on 4 vCPUs (Intel Xeon).", "Together these used 3.0 vCPU-hours."]}}